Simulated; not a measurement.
{"title": "Diffusion of Sn through WC, by C vacancies", "series": ["Guests in WC, on the C site", "Sn in conducting carbides, on a non-metal's site"], "method": "Plane-wave PAW DFT in our DFT code, in a neutral periodic cell of the ideal crystal, of fixed size, at 0 K, with no zero-point energy or spin–orbit coupling. The learned potential PET-OMat-S 1.0 proposed starting structures, and gives none of the values. r²SCAN relaxed them with quicker settings: a 2×2×2 k-mesh, a smearing of 0.2 eV, coarser grids, larger cores for a host's late metals, and plane waves that fade out around 390 eV. r²SCAN's energies are single points at those structures, on a 6×6×6 mesh (interpolated from a coarser one) with that cutoff at 390 eV and a search for lower electronic and magnetic states, and are extrapolated from a smearing of 0.1 eV to none. PBEsol, RPBE and optB86b-vdW gave single points on the coarse mesh, with spin only where r²SCAN has moments and with those structures stretched to each one's own lattice, and take r²SCAN's correction for the mesh.", "search": "The potential found 8 forms and tried 39 paths between them. r²SCAN then made 8 relaxations, screened the saddles that could matter by single points, and made 5 climbing-image elastic bands, from bent starts. No saddle's vibrations were calculated. The search allows one vacancy, within 5.2 Å of the guest, and at most one host atom on a wrong site, so it leaves out clusters of vacancies. This is diffusion through the perfect lattice, while in a real film grain boundaries are often much faster.", "definitions": "The migration barrier is the highest saddle of the lowest path found on which the guest can travel without end, over the defect's lowest form. The pair has to travel as a whole, so the vacancy must also get round the guest, or leave it and come back. A binding energy is positive where the two attract. The activation energies are the highest saddle over the lone guest on its site, with and without the cost of making the vacancy, and hold at low temperature while few guests are paired. But where a vacancy costs less than the binding energy, most guests on these sites are paired in equilibrium, so the one with equilibrium vacancies counts from the pair, and equals the migration barrier. Clusters aren't allowed for. A guest that prefers another sort of site has to pay that difference too. A removed host atom goes to a reservoir at either of two limits. Each is where the host meets that pure element (body-centred cubic W; diamond) or, if that comes first, where the other element's vacancies cost nothing. Each method has its own limits, which are named as in r²SCAN. These are outer bounds, which ignore antisites, the host's other compounds and any that the guest would form. A relaxation volume is by how much the defect would swell the crystal at a fixed shape (which the bulk modulus also assumes), and directions are on the conventional cell's three axes.", "known_errors": "Against measurements, the main method's activation energies with equilibrium vacancies, taken at a pure element's chemical potential or midway between the two and not at these records' narrower limits, were 51% off on average (2.25 eV, and at worst 101% too high, for Mo in MoSi₂) for 10 cases in TiC, ZrC, NbC, NiAl, MoSi₂, TiSi₂, CoSi₂ and TiN, and 9 were too high. That misses our mark for the values. The other functionals erred alike. The cell's size and the search's limits explain a part. The rest, which wasn't tested, is probably that real samples are off stoichiometry, and diffuse by clusters of defects or along boundaries. So diffusion in a real film may be many decades faster. The barrier wasn't checked apart from the other terms. In tests, a final mesh 1.6 times as dense moved 9 barriers by 0.01 eV on average (0.4% of their size, and 0.03 eV at most), and 21 vacancies' formation energies by 0.03 eV on average (1.4% of their size, and 0.13 eV at most). Cells of twice the size moved 14 barriers by 0.09 eV on average (3.0% of their size, and 0.39 eV at most), and 12 vacancies' formation energies by 0.07 eV on average (2.3% of their size, and 0.29 eV at most). VASP in our DFT code's place moved 7 barriers by 0.01 eV on average (0.3% of their size, and 0.02 eV at most), and 4 vacancies' formation energies by 0.01 eV on average (0.3% of their size, and 0.02 eV at most). The search can miss a lower path or form. Of 53 routes that a test searched again, twice as hard and with other potentials, 4 ended with a saddle or a resting form over 0.1 eV lower, and 2 with one that much higher, by up to 23% of the barrier. Binding energies are less sure in proportion. The denser mesh moved 7 of them by 0.03 eV on average (9% of their size, and 0.06 eV at most), and the larger cells moved 10 by 0.04 eV (10%, and 0.14 eV at most).", "doubts": ["Some of these results are doubtful; see the notes after them."], "host": {"name": "WC", "structure": "WC type", "space_group": "P-6m2 (187)", "r²SCAN lattice constants, Å": [2.913, 2.913, 2.836], "r²SCAN bulk modulus, GPa": 404, "supercell": "128 sites, at least 11.34 Å from their images", "formation energy, eV per atom": {"r²SCAN": -0.23, "PBEsol": -0.25, "RPBE": -0.2, "optB86b-vdW": -0.25}, "r²SCAN mean Bader charges, e": {"W": 1.49, "C": -1.49}, "r²SCAN chemical potentials, in eV from the pure elements'": {"W-rich": {"W": 0.0, "C": -0.46}, "C-rich": {"W": -0.46, "C": 0.0}}}, "values": {"migration barrier, eV": {"r²SCAN": 4.06, "PBEsol": 3.68, "RPBE": 3.69, "optB86b-vdW": 3.71}, "vacancy's formation energy, eV": {"against pure C": {"r²SCAN": 2.64, "PBEsol": 2.65, "RPBE": 2.4, "optB86b-vdW": 2.65}, "W-rich": {"r²SCAN": 2.17, "PBEsol": 2.16, "RPBE": 2.0, "optB86b-vdW": 2.16}, "C-rich": {"r²SCAN": 2.64, "PBEsol": 2.65, "RPBE": 2.4, "optB86b-vdW": 2.65}}, "activation energy with equilibrium vacancies, eV": {"W-rich": {"r²SCAN": 5.79, "PBEsol": 5.45, "RPBE": 5.25, "optB86b-vdW": 5.47}, "C-rich": {"r²SCAN": 6.25, "PBEsol": 5.94, "RPBE": 5.66, "optB86b-vdW": 5.96}}, "binding energy of the lowest pair, eV": {"r²SCAN": 0.45, "PBEsol": 0.39, "RPBE": 0.43, "optB86b-vdW": 0.4}, "activation energy at a fixed concentration of vacancies, eV": {"r²SCAN": 3.61, "PBEsol": 3.29, "RPBE": 3.26, "optB86b-vdW": 3.31}, "r²SCAN binding energy of a pair 5.05 Å apart, partly with the quicker settings, eV": 0.15, "the path's highest hop that moves the guest": {"in which": "the guest moves 2.74 Å", "its top over the lowest pair, eV": {"r²SCAN": 3.31, "PBEsol": 3.21, "RPBE": 3.13, "optB86b-vdW": 3.17}}, "directions": "That barrier is for travel within the (0 0 1) plane or any equivalent. A vacancy that goes further than 5.2 Å from the guest wasn't tried, and might open more directions at that barrier.", "migration barrier in all three dimensions (an upper bound), eV": {"r²SCAN": 5.58, "PBEsol": 5.6, "RPBE": 5.22, "optB86b-vdW": 5.42}, "agreement": "r²SCAN, PBEsol, RPBE and optB86b-vdW put the migration barrier from 3.68 to 4.06 eV, a spread of 9% of r²SCAN's value."}, "rates": {"about": "Each is log₁₀ of a rate in s⁻¹, as ν exp(−E/kT) with that functional's energy. ν is 13 THz, the frequency in a sine-shaped well of the limiting hop's r²SCAN height, length and mass. That leaves out the entropy and the number of equivalent hops, which can add two or more decades, and an error of 0.1 eV is 0.75 decades at 400 °C.", "one pair's passages over the highest saddle": {"100 °C": {"r²SCAN": -41.7, "PBEsol": -36.6, "RPBE": -36.7, "optB86b-vdW": -37.0}, "400 °C": {"r²SCAN": -17.3, "PBEsol": -14.4, "RPBE": -14.5, "optB86b-vdW": -14.6}, "800 °C": {"r²SCAN": -5.9, "PBEsol": -4.2, "RPBE": -4.2, "optB86b-vdW": -4.3}}}, "the lowest form, in r²SCAN": {"form": "The guest is on a site of C, 0.13 Å from its centre. Empty site: C (2.7 Å from the guest).", "guest's nearest atoms' distances, Å": {"W": [2.42, 2.42, 2.42, 2.46, 2.46, 2.46], "C": [2.95, 2.95, 2.96, 2.96, 2.96, 2.96, 2.97]}, "guest's Bader charge, e": -0.16, "guest's Bader volume, Å³": 14.8, "guest's moment, μB": 0.0, "relaxation volume, Å³": 18.9, "atoms around the guest (x y z from it, Å)": "W -1.71 0.99 1.40; W 1.71 0.99 1.40; W 0.00 -1.97 1.40; W 1.58 0.92 -1.64; W 0.00 -1.83 -1.64; W -1.58 0.91 -1.64; C 2.95 0.03 -0.13; C 1.45 -2.57 -0.13; C 1.49 2.55 -0.13; C -1.46 -2.57 -0.13; C -1.50 2.55 -0.13; C -2.96 0.03 -0.13; C 0.00 0.00 -2.97"}, "the highest saddle, in r²SCAN": {"on a hop in which": "an atom of C moves 2.94 Å", "that atom's nearest atoms' distances, Å": {"W": [2.05, 2.05, 2.41, 2.41, 2.42, 2.42], "Sn": [2.1]}, "guest's nearest atoms' distances, Å": {"C": [2.1], "W": [2.36, 2.37, 2.49, 2.49, 2.49, 2.49]}, "guest's Bader charge, e": 0.22, "guest's Bader volume, Å³": 13.0, "guest's moment, μB": 0.0, "relaxation volume, Å³": 19.2, "atoms around the guest (x y z from it, Å)": "C 1.82 -1.06 0.00; W -1.53 0.88 -1.57; W -1.53 0.88 1.57; W 1.80 0.83 -1.52; W 1.79 0.83 1.52; W 0.18 -1.97 -1.52; W 0.18 -1.97 1.52; C -1.38 2.48 0.00; C -2.84 -0.05 0.00; C 0.15 -0.09 -2.85; C 0.15 -0.09 2.86; C 1.64 2.43 0.00; C -1.28 -2.64 0.00"}, "path": {"about": "Energies here are r²SCAN's with the quicker settings, over form A, which is the lowest with the final ones. These hops can be repeated without end, and each round advances the guest by 2.52 Å along [1 -1 0] on average.", "forms": {"A": {"energy, eV": 0.0, "form": "The guest is on a site of C, 0.13 Å from its centre. Empty site: C (2.7 Å from the guest)."}, "B": {"energy, eV": 0.04, "form": "The guest is on a site of C, 0.1 Å from its centre. Empty site: C (2.8 Å from the guest)."}, "C": {"energy, eV": 3.09, "form": "The guest is on a site of C, 0.23 Å from its centre. Empty or shared sites: C (2.7 Å from the guest), C (2.7 Å from the guest). An atom of C (3.2 Å from the guest) lies off the sites, 1.54 Å from an atom of C."}}, "hops": [{"from": "B", "to": "C", "in which": "an atom of C moves 1.69 Å", "top, eV": 3.4}, {"from": "C", "to": "B", "in which": "an atom of C moves 1.69 Å", "top, eV": 3.4}, {"from": "B", "to": "B", "in which": "an atom of C moves 2.94 Å", "top, eV": 3.88}, {"from": "B", "to": "B", "in which": "the guest moves 2.74 Å", "top, eV": 3.18}]}, "notes_on_the_results": {"doubts": ["A host atom's hop limits the path, and atoms can take wrong sites well under its top. Cycles with two host atoms on wrong sites weren't tried, so the barrier is an upper bound."]}, "run_times": ["r²SCAN relaxation of the perfect supercell, in our DFT code (128 atoms): 47 s on 16 vCPUs (AMD EPYC).", "r²SCAN single points at the full cutoff, on the fine mesh with a search for lower electronic states, and on the coarse mesh, in our DFT code, 9 runs (127 to 128 atoms): 577 to 5,014 s each on 16 vCPUs (AMD EPYC, Intel Xeon).", "single points in PBEsol, RPBE, optB86b-vdW, in our DFT code, 4 runs (127 to 128 atoms): 85 to 1,514 s each on 8 vCPUs (AMD EPYC, Intel Xeon).", "relaxations of a reference crystal or molecule in each functional, in our DFT code, 8 runs (1 to 8 atoms): 4 to 49 s each on 8 vCPUs (AMD EPYC).", "a search for forms and paths with the learned potential PET-OMat-S 1.0, which only proposes structures (127 atoms): 433 s on 8 vCPUs (Intel Xeon).", "a stretch of the search for the lowest path, which is many r²SCAN relaxations and elastic bands, in our DFT code, 2 runs (127 atoms): 936 to 3,274 s each on 16 vCPUs (AMD EPYC, Intel Xeon).", "a search for single sites' forms with the learned potential PET-OMat-S 1.0, which only proposes structures, 2 runs (127 to 128 atoms): 76 to 397 s each on 4 vCPUs (AMD EPYC).", "r²SCAN relaxations of one site, in our DFT code, 2 runs (127 to 128 atoms): 54 to 55 s each on 8 vCPUs (AMD EPYC)."]}